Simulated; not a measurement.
{"formula": "Ba3UHf2O9", "space_group": "P-3m1", "property": "band gap", "method": {"name": "HSE06, without phonons or spin–orbit coupling", "program": "dft", "known_error": "We have no test on such magnets, and in our tests on four magnetic dioxides of actinides HSE06 missed the measured gap by 0.3 eV on average."}, "notes": ["Spin–orbit coupling, which is left out, splits a partly filled f shell, and may change this gap markedly.", "The remaining notes are on the crystal's structure and ground state.", "The ground state's moments on uranium are the spins alone, without the orbital moments that spin–orbit coupling brings. The real moments on uranium, and their order, may be quite different, or they may vanish.", "r²SCAN+U can choose the wrong magnetic order, or give one to a crystal that really has none."], "caution": "The crystal's structure or ground state is in some doubt; see the notes after the results.", "values": {"band_gap_eV": 2.15, "gap_type": "direct", "valence_top_at": "Γ", "conduction_bottom_at": "Γ", "least_direct_gap_eV": 2.15, "band_gap_with_spin_orbit_eV": null, "sizes_of_the_largest_moments_within_atomic_spheres_μB": {"U": 1.64}}, "structure": {"cell": {"a": 6.023, "c": 7.446}, "sites": [["Ba", "1a", 0, 0, 0], ["Ba", "2d", "1/3", "2/3", 0.325], ["U", "1b", 0, 0, 0.5], ["Hf", "2d", "1/3", "2/3", 0.8409], ["O", "3e", 0.5, 0, 0], ["O", "6i", 0.172, 0.828, 0.6786]], "relaxed_in": "r²SCAN+U (U = 1 eV on uranium)", "starting_structure": "a calculated one from the Alexandria database"}, "ground_state": {"method": "r²SCAN+U", "program": "dft", "energy_above_hull_meV_per_atom": 20, "band_gap_eV": 1.42, "band_gap_with_spin_orbit_eV": 1.13, "magnetic_order": "ferromagnetic", "kind_of_order_is_decided_in_this_method": false}, "notes_on_the_results": {"notes": ["Both edges belong to the majority spin.", "HSE06 with spin–orbit coupling isn't set up here for magnets. The change that the coupling makes in r²SCAN+U would leave a gap of 1.86 eV, but what it does to this partly filled shell there needn't hold in HSE06.", "The remaining notes are on the crystal's structure and ground state.", "The magnetic order is undecided, since the lowest states are too close to rank with confidence.", "The gap depends on the order: in r²SCAN+U and on the same k-points, another state, with opposed spins and no net moment, has a gap that is 0.07 eV wider."]}, "run_times": {"this_property": ["HSE06 single point with band energies, 2 runs (15 atoms, 36 k-points, bands at 3 k-points, spin-polarised): 97 s to 3.2 min each on 16 vCPUs.", "PBEsol+U single point, 4 runs (15 atoms, 18 k-points, spin-polarised): 11 s to 2.2 min each on 4 vCPUs (Intel Xeon), summing to 3.0 min.", "PBEsol+U search for the lowest filling of the orbitals (15 atoms, 18 k-points, spin-polarised, light settings): 62 s on 4 vCPUs (Intel Xeon).", "Together these used 93 vCPU-minutes."]}}